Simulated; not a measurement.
{"formula": "C26H18Br2Cl2CuN4O6S2", "space_group": "P-1", "property": "electric field gradients and quadrupole couplings", "method": {"name": "r²SCAN+rVV10", "program": "dft", "known_error": "In our tests on 74 crystals, none a known magnet or with a U, 83 quadrupole couplings lay typically 10% from the measured ones, but small ones can be far off, and in four salts with nearly degenerate d orbitals Fe's Mössbauer splittings were mostly 1.6 to 3 times too large."}, "notes": ["The gradients are for atoms at rest. Vzz is the tensor's principal value of largest size. A coupling is the size of eQVzz/h, for the isotope's tabulated quadrupole moment Q (Stone, IAEA, INDC(NDS)-0833, 2021). A site's number counts its element's sites in the structure's order.", "The gradients are those of the magnetic state, whose order, uneven filling of the orbitals or slight distortion can give a site a gradient or an asymmetry that the structure's symmetry forbids. Where it makes a site's atoms differ, the largest is given. An NQR line leaves out the hyperfine field of that order, which would split it.", "Our tests had no ²H, and no ¹⁴N in a molecule. Where water or a CH₃, NH₃ or NH₄ group turns, a measured coupling is an average, and can be far smaller.", "The remaining notes are on the crystal's structure and ground state.", "Without a U, the gap in r²SCAN+rVV10 of a compound with moments on an open d shell can be several times too narrow.", "r²SCAN+rVV10 can choose the wrong magnetic order, or give one to a crystal that really has none."], "caution": "Some of these results are doubtful; see the notes after them.", "values": {"sites": {"N1": {"Vzz_1e21_V_per_m2": 7.5, "asymmetry": 0.41, "isotope": "14N", "quadrupole_coupling_size_MHz": 3.7, "highest_NQR_line_MHz": 3.16}, "N2": {"Vzz_1e21_V_per_m2": -10.3, "asymmetry": 0.62, "isotope": "14N", "quadrupole_coupling_size_MHz": 5.09, "highest_NQR_line_MHz": 4.61}, "H1": {"Vzz_1e21_V_per_m2": 2.92, "asymmetry": 0.06, "isotope": "2H", "quadrupole_coupling_size_MHz": 0.202, "highest_NQR_line_MHz": 0.154}, "H2": {"Vzz_1e21_V_per_m2": 2.8, "asymmetry": 0.06, "isotope": "2H", "quadrupole_coupling_size_MHz": 0.194, "highest_NQR_line_MHz": 0.148}, "H3": {"Vzz_1e21_V_per_m2": 2.89, "asymmetry": 0.05, "isotope": "2H", "quadrupole_coupling_size_MHz": 0.2, "highest_NQR_line_MHz": 0.152}, "H4": {"Vzz_1e21_V_per_m2": 2.84, "asymmetry": 0.05, "isotope": "2H", "quadrupole_coupling_size_MHz": 0.196, "highest_NQR_line_MHz": 0.15}, "H5": {"Vzz_1e21_V_per_m2": 2.94, "asymmetry": 0.17, "isotope": "2H", "quadrupole_coupling_size_MHz": 0.203, "highest_NQR_line_MHz": 0.161}, "H6": {"Vzz_1e21_V_per_m2": 2.89, "asymmetry": 0.04, "isotope": "2H", "quadrupole_coupling_size_MHz": 0.2, "highest_NQR_line_MHz": 0.152}, "H7": {"Vzz_1e21_V_per_m2": 2.81, "asymmetry": 0.07, "isotope": "2H", "quadrupole_coupling_size_MHz": 0.194, "highest_NQR_line_MHz": 0.149}, "H8": {"Vzz_1e21_V_per_m2": 2.87, "asymmetry": 0.08, "isotope": "2H", "quadrupole_coupling_size_MHz": 0.198, "highest_NQR_line_MHz": 0.153}, "H9": {"Vzz_1e21_V_per_m2": 2.68, "asymmetry": 0.07, "isotope": "2H", "quadrupole_coupling_size_MHz": 0.185, "highest_NQR_line_MHz": 0.143}, "Cu": {"Vzz_1e21_V_per_m2": 4.14, "asymmetry": 0.77, "Vzz_axis": "at 20° to its shortest bond (to O)", "isotope": "63Cu", "quadrupole_coupling_size_MHz": 22.0, "highest_NQR_line_MHz": 12.1}, "C1": {"Vzz_1e21_V_per_m2": 3.56, "asymmetry": 0.0}, "C2": {"Vzz_1e21_V_per_m2": 3.1, "asymmetry": 0.05}, "C3": {"Vzz_1e21_V_per_m2": 3.01, "asymmetry": 0.1}, "C4": {"Vzz_1e21_V_per_m2": 3.22, "asymmetry": 0.24}, "C5": {"Vzz_1e21_V_per_m2": -2.45, "asymmetry": 0.84}, "C6": {"Vzz_1e21_V_per_m2": 3.08, "asymmetry": 0.77}, "C7": {"Vzz_1e21_V_per_m2": 3.17, "asymmetry": 0.23}, "C8": {"Vzz_1e21_V_per_m2": -2.19, "asymmetry": 0.29}, "C9": {"Vzz_1e21_V_per_m2": 1.01, "asymmetry": 0.93}, "C10": {"Vzz_1e21_V_per_m2": 2.89, "asymmetry": 0.25}, "C11": {"Vzz_1e21_V_per_m2": 3.87, "asymmetry": 0.48}, "C12": {"Vzz_1e21_V_per_m2": 3.14, "asymmetry": 0.9}, "C13": {"Vzz_1e21_V_per_m2": 2.72, "asymmetry": 0.2}, "O1": {"Vzz_1e21_V_per_m2": 12.4, "asymmetry": 0.45, "isotope": "17O", "quadrupole_coupling_size_MHz": 7.69, "highest_NQR_line_MHz": 2.23}, "O2": {"Vzz_1e21_V_per_m2": 11.5, "asymmetry": 0.13, "isotope": "17O", "quadrupole_coupling_size_MHz": 7.11, "highest_NQR_line_MHz": 2.13}, "O3": {"Vzz_1e21_V_per_m2": 11.4, "asymmetry": 0.21, "isotope": "17O", "quadrupole_coupling_size_MHz": 7.03, "highest_NQR_line_MHz": 2.09}, "S": {"Vzz_1e21_V_per_m2": 4.63, "asymmetry": 0.11, "isotope": "33S", "quadrupole_coupling_size_MHz": 7.76, "highest_NQR_line_MHz": 3.89}, "Br": {"Vzz_1e21_V_per_m2": 75.3, "asymmetry": 0.07, "isotope": "79Br", "quadrupole_coupling_size_MHz": 562, "highest_NQR_line_MHz": 281}, "Cl": {"Vzz_1e21_V_per_m2": 36.1, "asymmetry": 0.07, "isotope": "35Cl", "quadrupole_coupling_size_MHz": 71.3, "highest_NQR_line_MHz": 35.7}}}, "structure": {"cell": {"a": 7.886, "b": 8.114, "c": 11.703, "alpha": 95.5, "beta": 90.03, "gamma": 113.87}, "sites": [["N", "2i", 0.2381, 0.2049, 0.9897], ["N", "2i", 0.2884, 0.2695, 0.8812], ["H", "2i", 0.0754, 0.4052, 0.3567], ["H", "2i", 0.087, 0.5565, 0.1822], ["H", "2i", 0.1388, 0.6074, 0.9833], ["H", "2i", 0.1495, 0.912, 0.6338], ["H", "2i", 0.1656, 0.2335, 0.8346], ["H", "2i", 0.362, 0.919, 0.974], ["H", "2i", 0.3678, 0.1015, 0.495], ["H", "2i", 0.3927, 0.5406, 0.762], ["H", "2i", 0.4926, 0.3935, 0.0525], ["Cu", "1a", 0, 0, 0], ["C", "2i", 0.0142, 0.5813, 0.8142], ["C", "2i", 0.0199, 0.6668, 0.7157], ["C", "2i", 0.1384, 0.6723, 0.9066], ["C", "2i", 0.1463, 0.8439, 0.7095], ["C", "2i", 0.2109, 0.0645, 0.2155], ["C", "2i", 0.2233, 0.0247, 0.3299], ["C", "2i", 0.266, 0.8496, 0.9019], ["C", "2i", 0.2683, 0.9337, 0.8032], ["C", "2i", 0.3554, 0.2264, 0.1842], ["C", "2i", 0.3643, 0.134, 0.4077], ["C", "2i", 0.3659, 0.2806, 0.0713], ["C", "2i", 0.4969, 0.7085, 0.6267], ["C", "2i", 0.4996, 0.3376, 0.264], ["O", "2i", 0.0749, 0.9574, 0.1461], ["O", "2i", 0.4178, 0.223, 0.6928], ["O", "2i", 0.4236, 0.7915, 0.1258], ["S", "2i", 0.4101, 0.1656, 0.8054], ["Br", "2i", 0.0316, 0.8144, 0.3769], ["Cl", "2i", 0.3194, 0.5722, 0.5287]], "relaxed_in": "r²SCAN+rVV10", "starting_structure": "a measured one from the Crystallography Open Database"}, "ground_state": {"method": "r²SCAN+rVV10", "program": "dft", "energy_above_hull_meV_per_atom": 362, "magnetic_order": "ferromagnetic", "kind_of_order_is_decided_in_this_method": false}, "notes_on_the_results": {"notes": ["By Löwdin's projections, Cu's d orbitals hold 9.33 electrons, and dxy + dx²−y² − (dxz + dyz)/2 − dz² is +0.27, with z along the axis of Vzz. These counts move charge from anions to cations, so they compare only between sites with like neighbours, and to about 0.03 electron. A positive imbalance makes Vzz more positive, but uneven p orbitals, which aren't counted, often outweigh it.", "Where the asymmetry is near 1, Vzz's sign and axis say little.", "The remaining notes are on the crystal's structure and ground state.", "The magnetic order is undecided, since the lowest states are too close to rank with confidence. The spins lie 7.9 Å or more apart and hardly couple, so they would be paramagnetic at all but the lowest temperatures.", "The gap depends on the order: in r²SCAN+rVV10 and on the same k-points, another state, with opposed spins and no net moment, has a gap that is 0.08 eV wider."]}, "run_times": {"this_property": ["r²SCAN+rVV10 single point with electric field gradients (61 atoms, 80 k-points, spin-polarised): 2.9 min on 16 vCPUs (Intel Xeon).", "r²SCAN+rVV10 single point (61 atoms, 80 k-points, spin-polarised): 2.3 min on 16 vCPUs (AMD EPYC).", "Together these used 83 vCPU-minutes."]}}